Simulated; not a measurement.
{"formula": "Ba2YCoO5", "space_group": "P2_1/c", "property": "electric field gradients and quadrupole couplings", "method": {"name": "r²SCAN+U (U = 2.3 eV on Co)", "program": "dft", "known_error": "In our tests on 74 crystals, none a known magnet or with a U, 83 quadrupole couplings lay typically 10% from the measured ones, but small ones can be far off, and in four salts with nearly degenerate d orbitals Fe's Mössbauer splittings were mostly 1.6 to 3 times too large."}, "notes": ["The gradients are for atoms at rest. Vzz is the tensor's principal value of largest size. A coupling is the size of eQVzz/h, for the isotope's tabulated quadrupole moment Q (Stone, IAEA, INDC(NDS)-0833, 2021). A site's number counts its element's sites in the structure's order.", "The gradients are those of the magnetic state, whose order, uneven filling of the orbitals or slight distortion can give a site a gradient or an asymmetry that the structure's symmetry forbids. Where it makes a site's atoms differ, the largest is given. An NQR line leaves out the hyperfine field of that order, which would split it.", "The remaining notes are on the crystal's structure and ground state.", "In our tests on oxides, the gap in r²SCAN with a U missed measured ones by 0.5 eV on average, and was about as often too wide as too narrow.", "r²SCAN+U can choose the wrong magnetic order, or give one to a crystal that really has none."], "caution": "Some of these results are doubtful; see the notes after them.", "values": {"sites": {"Ba1": {"Vzz_1e21_V_per_m2": 9.04, "asymmetry": 0.87, "isotope": "137Ba", "quadrupole_coupling_size_MHz": 51.6, "highest_NQR_line_MHz": 28.8}, "Ba2": {"Vzz_1e21_V_per_m2": 11.2, "asymmetry": 0.97, "isotope": "137Ba", "quadrupole_coupling_size_MHz": 64.0, "highest_NQR_line_MHz": 36.6}, "Y": {"Vzz_1e21_V_per_m2": 9.32, "asymmetry": 0.26}, "Co": {"Vzz_1e21_V_per_m2": -11.9, "asymmetry": 0.57, "Vzz_axis": "at 65° to its shortest bond (to O)", "isotope": "59Co", "quadrupole_coupling_size_MHz": 121, "highest_NQR_line_MHz": 25.1}, "O1": {"Vzz_1e21_V_per_m2": -2.39, "asymmetry": 0.35, "isotope": "17O", "quadrupole_coupling_size_MHz": 1.48, "highest_NQR_line_MHz": 0.434}, "O2": {"Vzz_1e21_V_per_m2": 2.48, "asymmetry": 0.47, "isotope": "17O", "quadrupole_coupling_size_MHz": 1.53, "highest_NQR_line_MHz": 0.443}, "O3": {"Vzz_1e21_V_per_m2": 3.0, "asymmetry": 0.48, "isotope": "17O", "quadrupole_coupling_size_MHz": 1.86, "highest_NQR_line_MHz": 0.534}, "O4": {"Vzz_1e21_V_per_m2": 2.91, "asymmetry": 0.76, "isotope": "17O", "quadrupole_coupling_size_MHz": 1.8, "highest_NQR_line_MHz": 0.496}, "O5": {"Vzz_1e21_V_per_m2": 2.22, "asymmetry": 0.67, "isotope": "17O", "quadrupole_coupling_size_MHz": 1.38, "highest_NQR_line_MHz": 0.385}}}, "structure": {"cell": {"a": 7.913, "b": 6.103, "c": 14.521, "beta": 121.57}, "sites": [["Ba", "4e", 0.1118, 0.2423, 0.1174], ["Ba", "4e", 0.3696, 0.738, 0.3601], ["Y", "4e", 0.1336, 0.2462, 0.3714], ["Co", "4e", 0.3464, 0.7393, 0.0924], ["O", "4e", 0.0276, 0.5507, 0.7744], ["O", "4e", 0.1638, 0.7411, 0.6343], ["O", "4e", 0.2555, 0.5349, 0.4856], ["O", "4e", 0.2866, 0.0368, 0.5225], ["O", "4e", 0.384, 0.2364, 0.8306]], "relaxed_in": "r²SCAN+U (U = 2.3 eV on Co)", "starting_structure": "a calculated one from the Materials Project"}, "ground_state": {"method": "r²SCAN+U", "program": "dft", "energy_above_hull_meV_per_atom": 2, "magnetic_order": "antiferromagnetic"}, "notes_on_the_results": {"notes": ["By Löwdin's projections, Co's d orbitals hold 6.98 electrons, and dxy + dx²−y² − (dxz + dyz)/2 − dz² is −0.55, with z along the axis of Vzz. These counts move charge from anions to cations, so they compare only between sites with like neighbours, and to about 0.03 electron. A positive imbalance makes Vzz more positive, but uneven p orbitals, which aren't counted, often outweigh it.", "Where the asymmetry is near 1, Vzz's sign and axis say little.", "The remaining notes are on the crystal's structure and ground state.", "The electrons with a U may settle in several states, and this is the lowest that a search found in this cell."]}, "run_times": {"this_property": ["r²SCAN+U single point with electric field gradients (36 atoms, 72 k-points, spin-polarised): 1.7 min on 16 vCPUs (AMD EPYC).", "r²SCAN+U single point (36 atoms, 72 k-points, spin-polarised): 2.2 min on 16 vCPUs (AMD EPYC).", "Together these used 63 vCPU-minutes."]}}